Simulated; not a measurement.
{"material": "CuAu(101) on AlF₃(01−12) (rhombohedral trifluoride structure)", "family": "metal films on oxides and halides", "design": {"metal": "CuAu(101)", "substrate": "AlF3(01-12)"}, "interface": "CuAu(101) on AlF₃(01−12) (rhombohedral trifluoride structure)", "metal_structure": "L1₀", "model": "A clean film on a clean face, at 0 K. It is strained to a common cell with at least six of its atoms to a layer, and never to a smaller one or a multiple of that, even where the two lattices match, so it usually meets the face at many different sites. The work of adhesion is the work to part them, or twice the metal's surface energy if that is less. The contact angle follows from it by the Young–Dupré equation.", "method": "r²SCAN+rVV10 with PAW at 450 eV, in the DFT code. The learned potential PET-MAD searched for the face's reconstruction and the film's placing, and DFT relaxed the lowest that it found, with the ceramic's lower half held and the film's outer layers rigid. There is no dipole correction. Each material's crystal and surface energy, and an insulator's band edges, were calculated once beforehand, and aren't among this design's timed runs.", "check_against_measurements": {"summary": "The work of adhesion was compared with published wetting, mostly read at second hand (Harding 1970, Ogino 1973, Li 1992, Gladkikh 2015, and others). Nearly all is of liquid drops, whose works were divided by 0.78, the median ratio of the liquids' measured tensions to the calculated surface energies. On 46 pairs, changes were 0.73 J/m² off, against 0.84 for predicting none, but changes of substrate alone were no better than predicting none, and Fe, Co and Ni on silica came out about 1 J/m² too low. So the least change is supported only for a change of metal. A single contact angle, fitted to all pairs, does better, at 0.60. Pairs that reacted in the laboratory were left out, though some are allowed here, such as Ti on MgO. The angle was not scored, and the height and the barrier are unchecked. Three pairs that were found later, on Y₂O₃ and BaTiO₃, were missed by 0.4 to 0.6 J/m², and leave those figures nearly as they are. Only 16 of the listed crystals were compared, so the rest are unchecked, as are films of Sb, Bi and compounds.", "properties": {"work of adhesion": {"bar": "missed, with an error in a change of 0.73 J/m² where at most 0.45 was allowed, and 73% of signs right where 80% were needed", "least_change_taken_as_resolved": "0.8 J/m²"}}, "failed": {"a work of adhesion's change between two substrates": "an error in a change of 0.68 J/m², against a bar of 0.45 and 0.60 for predicting no change"}}, "known_limit": "The work to part is the strained film's, while the metal's surface energy is the unstrained one. The contact angle, the cap on the work of adhesion and any interface energy therefore mix the two, and may be biased where the strain changes the film's area by over 5%, as it does in this cell. The size of that bias wasn't calculated.", "warnings": ["This face is polar, so half of its outermost plane was moved to the slab's other side. A real one may be compensated otherwise.", "The film is perfectly ordered, and none of its elements is let gather at a face. Its contact angle is only formal."], "work_of_adhesion_J_per_m2": 0.5, "work_to_part_J_per_m2": 0.5, "work_to_part_before_sides_relax_J_per_m2": 0.61, "work_to_part_by_PET_MAD_J_per_m2": 0.37, "given_back_as_sides_relax_J_per_m2": {"film": 0.02, "ceramic": 0.08}, "contact_angle_degrees": 130, "metal_surface_energy_J_per_m2": 1.41, "ceramic_surface_energy_mean_of_both_faces_J_per_m2": 1.2, "first_layer_above_highest_ceramic_atom_angstrom": 1.83, "first_layer_to_nearest_ceramic_atom": {"Au–F": {"least_angstrom": 3.05, "mean_angstrom": 3.2, "film_atoms": 7, "film_atoms_near_the_least": 7, "near_means_within_angstrom": 0.35}, "Au–Al": {"least_angstrom": 3.48, "mean_angstrom": 3.82, "film_atoms": 7, "film_atoms_near_the_least": 3, "near_means_within_angstrom": 0.35}, "Cu–F": {"least_angstrom": 2.06, "mean_angstrom": 2.41, "film_atoms": 7, "film_atoms_near_the_least": 4, "near_means_within_angstrom": 0.35}, "Cu–Al": {"least_angstrom": 3.66, "mean_angstrom": 3.85, "film_atoms": 7, "film_atoms_near_the_least": 5, "near_means_within_angstrom": 0.35}}, "in_the_top_angstrom_of_a_cell_of_the_bare_face": "1 F", "area_angstrom2": 96.1, "film_principal_strains": [0.0585, 0.0046], "angle_as_laid_between_film_shortest_in_plane_bond_and_face_shortest_repeat_degrees": 30.8, "k_mesh": [5, 2, 1], "electron_barrier_with_HSE06_edges_eV": 2.48, "ceramic_HSE06_gap_on_its_mesh_eV": 10.71, "barrier_range_over_the_middle_atoms_eV": 1.22, "barrier_definition": "The bulk's HSE06 conduction edge, lined up on the electrostatic potential at the slab's middle atoms, less the slab's r²SCAN+rVV10 Fermi level. The range is the span of those atoms' line-ups. That span is between single sites of a thin, relaxed slab, and isn't the mean's error. In 173 test designs the innermost atoms alone moved the mean by at most about 0.25 eV.", "bulk_HSE06_and_r2SCAN_edges_seconds_on_16_CPUs": 45, "crystals": ["AlF₃ is indexed in R-3c, with a = 4.802 Å, c = 12.491 Å, as DFT relaxed it. It started from the Crystallography Open Database's entry 1000467, which PET-MAD relaxed first.", "CuAu is indexed in P4/mmm, with a = 2.845 Å, c = 3.533 Å, as DFT relaxed it. It started from the Crystallography Open Database's entry 9004223, which PET-MAD relaxed first."], "structure_relaxed_by_PET_MAD": {"cell_angstrom": [[4.802, 0.0, 0.0], [0.0, 20.009, 0.0], [0.0, 0.0, 30.117]], "elements": ["F", "F", "F", "F", "F", "F", "F", "F", "F", "F", "F", "F", "Al", "Al", "Al", "Al", "Al", "Al", "Al", "Al", "F", "F", "F", "F", "F", "F", "F", "F", "F", "F", "F", "F", "F", "F", "F", "F", "F", "F", "F", "F", "F", "F", "F", "F", "Al", "Al", "Al", "Al", "Al", "Al", "Al", "Al", "F", "F", "F", "F", "F", "F", "F", "F", "F", "F", "F", "F", "F", "F", "F", "F", "F", "F", "F", "F", "F", "F", "F", "F", "Al", "Al", "Al", "Al", "Al", "Al", "Al", "Al", "F", "F", "F", "F", "F", "F", "F", "F", "F", "F", "F", "F", "Cu", "Cu", "Cu", "Cu", "Cu", "Cu", "Cu", "Au", "Au", "Au", "Au", "Au", "Au", "Au", "Cu", "Cu", "Cu", "Cu", "Cu", "Cu", "Cu", "Au", "Au", "Au", "Au", "Au", "Au", "Au", "Cu", "Cu", "Cu", "Cu", "Cu", "Cu", "Cu", "Au", "Au", "Au", "Au", "Au", "Au", "Au", "Cu", "Cu", "Cu", "Cu", "Cu", "Cu", "Cu", "Au", "Au", "Au", "Au", "Au", "Au", "Au"], "positions_angstrom": [[2.884, 2.199, 5.5], [2.884, 7.201, 5.5], [2.884, 12.204, 5.5], [2.884, 17.206, 5.5], [1.29, 0.629, 6.813], [1.29, 5.631, 6.813], [1.29, 10.633, 6.813], [1.29, 15.635, 6.813], [0.893, 3.173, 6.856], [0.893, 8.175, 6.856], [0.893, 13.177, 6.856], [0.893, 18.179, 6.856], [0.002, 4.584, 7.382], [0.002, 9.586, 7.382], [0.002, 14.588, 7.382], [0.002, 19.59, 7.382], [2.368, 2.1, 7.082], [2.368, 7.102, 7.082], [2.368, 12.104, 7.082], [2.368, 17.106, 7.082], [3.357, 3.596, 7.564], [3.357, 8.598, 7.564], [3.357, 13.6, 7.564], [3.357, 18.602, 7.564], [3.769, 0.99, 7.54], [3.769, 5.992, 7.54], [3.769, 10.994, 7.54], [3.769, 15.996, 7.54], [1.941, 2.004, 8.924], [1.941, 7.006, 8.924], [1.941, 12.009, 8.924], [1.941, 17.011, 8.924], [0.547, 4.514, 9.027], [0.547, 9.516, 9.027], [0.547, 14.518, 9.027], [0.547, 19.52, 9.027], [3.844, 2.928, 10.357], [3.844, 7.931, 10.357], [3.844, 12.933, 10.357], [3.844, 17.935, 10.357], [3.358, 0.427, 10.357], [3.358, 5.43, 10.357], [3.358, 10.432, 10.357], [3.358, 15.434, 10.357], [2.401, 1.911, 10.707], [2.401, 6.913, 10.707], [2.401, 11.916, 10.707], [2.401, 16.918, 10.707], [0.0, 4.412, 10.707], [0.0, 9.414, 10.707], [0.0, 14.417, 10.707], [0.0, 19.419, 10.707], [1.438, 3.377, 11.112], [1.436, 8.378, 11.114], [1.437, 13.381, 11.113], [1.439, 18.384, 11.112], [0.971, 0.888, 11.112], [0.97, 5.888, 11.112], [0.97, 10.891, 11.114], [0.97, 15.894, 11.113], [4.335, 4.309, 12.524], [4.324, 9.307, 12.524], [4.332, 14.331, 12.524], [4.334, 19.33, 12.519], [2.952, 1.804, 12.422], [2.951, 6.821, 12.422], [2.966, 11.815, 12.409], [2.957, 16.797, 12.417], [1.396, 0.294, 13.987], [1.397, 5.307, 13.944], [1.383, 10.302, 13.907], [1.384, 15.294, 14.0], [0.962, 2.709, 13.948], [0.949, 7.72, 13.967], [0.922, 12.701, 13.886], [0.942, 17.702, 13.877], [4.764, 4.223, 14.305], [4.75, 9.24, 14.312], [4.74, 14.205, 14.312], [4.757, 19.206, 14.297], [2.426, 1.723, 14.064], [2.417, 6.74, 14.063], [2.394, 11.737, 14.036], [2.408, 16.726, 14.054], [3.306, 3.148, 14.614], [3.296, 8.162, 14.626], [3.252, 13.17, 14.582], [3.273, 18.163, 14.58], [3.736, 0.69, 14.646], [3.725, 5.704, 14.635], [3.7, 10.714, 14.628], [3.722, 15.703, 14.652], [0.446, 4.147, 15.95], [0.434, 9.215, 15.961], [0.402, 14.03, 15.957], [0.431, 19.04, 15.938], [5.31, 13.014, 18.021], [5.353, 15.915, 18.119], [5.312, 18.716, 18.036], [5.349, 21.597, 18.13], [5.313, 24.474, 18.041], [5.349, 27.274, 18.123], [5.315, 30.179, 18.016], [7.635, 14.461, 18.068], [7.65, 17.294, 18.021], [7.64, 20.188, 18.037], [7.642, 23.01, 18.039], [7.647, 25.903, 18.004], [7.642, 28.732, 18.074], [7.629, 31.604, 18.01], [7.143, 13.01, 20.208], [7.144, 15.884, 20.22], [7.135, 18.738, 20.199], [7.14, 21.595, 20.216], [7.133, 24.459, 20.197], [7.142, 27.3, 20.217], [7.143, 30.177, 20.207], [4.743, 14.439, 20.228], [4.735, 17.318, 20.233], [4.735, 20.154, 20.23], [4.734, 23.034, 20.232], [4.729, 25.87, 20.233], [4.744, 28.749, 20.229], [4.756, 31.597, 20.192], [4.226, 13.018, 22.4], [4.226, 15.876, 22.4], [4.226, 18.735, 22.4], [4.226, 21.593, 22.4], [4.226, 24.452, 22.4], [4.226, 27.31, 22.4], [4.226, 30.168, 22.4], [6.627, 14.447, 22.4], [6.627, 17.306, 22.4], [6.627, 20.164, 22.4], [6.627, 23.022, 22.4], [6.627, 25.881, 22.4], [6.627, 28.739, 22.4], [6.627, 31.598, 22.4], [6.115, 13.018, 24.616], [6.115, 15.876, 24.616], [6.115, 18.735, 24.616], [6.115, 21.593, 24.616], [6.115, 24.452, 24.616], [6.115, 27.31, 24.616], [6.115, 30.168, 24.616], [3.714, 14.447, 24.616], [3.714, 17.306, 24.616], [3.714, 20.164, 24.616], [3.714, 23.022, 24.616], [3.714, 25.881, 24.616], [3.714, 28.739, 24.616], [3.714, 31.598, 24.616]]}, "structure_relaxed_by_DFT": {"cell_angstrom": [[4.802, 0.0, 0.0], [0.0, 20.009, 0.0], [0.0, 0.0, 30.117]], "elements": ["F", "F", "F", "F", "F", "F", "F", "F", "F", "F", "F", "F", "Al", "Al", "Al", "Al", "Al", "Al", "Al", "Al", "F", "F", "F", "F", "F", "F", "F", "F", "F", "F", "F", "F", "F", "F", "F", "F", "F", "F", "F", "F", "F", "F", "F", "F", "Al", "Al", "Al", "Al", "Al", "Al", "Al", "Al", "F", "F", "F", "F", "F", "F", "F", "F", "F", "F", "F", "F", "F", "F", "F", "F", "F", "F", "F", "F", "F", "F", "F", "F", "Al", "Al", "Al", "Al", "Al", "Al", "Al", "Al", "F", "F", "F", "F", "F", "F", "F", "F", "F", "F", "F", "F", "Cu", "Cu", "Cu", "Cu", "Cu", "Cu", "Cu", "Au", "Au", "Au", "Au", "Au", "Au", "Au", "Cu", "Cu", "Cu", "Cu", "Cu", "Cu", "Cu", "Au", "Au", "Au", "Au", "Au", "Au", "Au", "Cu", "Cu", "Cu", "Cu", "Cu", "Cu", "Cu", "Au", "Au", "Au", "Au", "Au", "Au", "Au", "Cu", "Cu", "Cu", "Cu", "Cu", "Cu", "Cu", "Au", "Au", "Au", "Au", "Au", "Au", "Au"], "positions_angstrom": [[2.884, 2.199, 5.5], [2.884, 7.201, 5.5], [2.884, 12.204, 5.5], [2.884, 17.206, 5.5], [1.29, 0.629, 6.813], [1.29, 5.631, 6.813], [1.29, 10.633, 6.813], [1.29, 15.635, 6.813], [0.893, 3.173, 6.856], [0.893, 8.175, 6.856], [0.893, 13.177, 6.856], [0.893, 18.179, 6.856], [0.002, 4.584, 7.382], [0.002, 9.586, 7.382], [0.002, 14.588, 7.382], [0.002, 19.59, 7.382], [2.368, 2.1, 7.082], [2.368, 7.102, 7.082], [2.368, 12.104, 7.082], [2.368, 17.106, 7.082], [3.357, 3.596, 7.564], [3.357, 8.598, 7.564], [3.357, 13.6, 7.564], [3.357, 18.602, 7.564], [3.769, 0.99, 7.54], [3.769, 5.992, 7.54], [3.769, 10.994, 7.54], [3.769, 15.996, 7.54], [1.941, 2.004, 8.924], [1.941, 7.006, 8.924], [1.941, 12.009, 8.924], [1.941, 17.011, 8.924], [0.547, 4.514, 9.027], [0.547, 9.516, 9.027], [0.547, 14.518, 9.027], [0.547, 19.52, 9.027], [3.844, 2.928, 10.357], [3.844, 7.931, 10.357], [3.844, 12.933, 10.357], [3.844, 17.935, 10.357], [3.358, 0.427, 10.357], [3.358, 5.43, 10.357], [3.358, 10.432, 10.357], [3.358, 15.434, 10.357], [2.401, 1.911, 10.707], [2.401, 6.913, 10.707], [2.401, 11.916, 10.707], [2.401, 16.918, 10.707], [0.0, 4.412, 10.707], [0.0, 9.414, 10.707], [0.0, 14.417, 10.707], [0.0, 19.419, 10.707], [1.445, 3.388, 11.064], [1.446, 8.389, 11.06], [1.446, 13.393, 11.058], [1.445, 18.396, 11.063], [0.961, 0.899, 11.062], [0.96, 5.899, 11.061], [0.957, 10.902, 11.057], [0.959, 15.906, 11.058], [4.339, 4.32, 12.456], [4.364, 9.308, 12.471], [4.367, 14.322, 12.472], [4.337, 19.327, 12.454], [2.934, 1.813, 12.396], [2.909, 6.812, 12.413], [2.887, 11.815, 12.423], [2.904, 16.815, 12.415], [1.421, 0.293, 13.83], [1.424, 5.283, 13.865], [1.428, 10.285, 13.906], [1.422, 15.303, 13.914], [0.946, 2.699, 13.806], [0.959, 7.705, 13.892], [0.954, 12.719, 13.905], [0.952, 17.725, 13.848], [4.784, 4.21, 14.223], [4.789, 9.221, 14.261], [4.784, 14.234, 14.265], [4.784, 19.239, 14.224], [2.41, 1.735, 14.073], [2.421, 6.724, 14.109], [2.416, 11.738, 14.137], [2.414, 16.753, 14.116], [3.294, 3.193, 14.497], [3.313, 8.182, 14.52], [3.31, 13.206, 14.511], [3.311, 18.217, 14.502], [3.77, 0.721, 14.532], [3.791, 5.702, 14.536], [3.793, 10.715, 14.528], [3.782, 15.733, 14.54], [0.486, 4.04, 15.828], [0.425, 9.115, 15.903], [0.416, 14.152, 15.91], [0.491, 19.18, 15.832], [5.356, 12.918, 17.728], [5.395, 15.991, 17.763], [5.391, 18.644, 17.815], [5.406, 21.611, 17.8], [5.396, 24.557, 17.817], [5.399, 27.22, 17.765], [5.358, 30.293, 17.733], [7.621, 14.465, 17.776], [7.703, 17.277, 17.638], [7.664, 20.199, 17.735], [7.668, 23.004, 17.728], [7.704, 25.935, 17.645], [7.622, 28.75, 17.782], [7.666, 31.616, 17.588], [7.119, 12.997, 19.86], [7.122, 15.906, 19.878], [7.119, 18.724, 19.848], [7.133, 21.607, 19.889], [7.123, 24.483, 19.847], [7.127, 27.304, 19.881], [7.12, 30.22, 19.86], [4.755, 14.449, 19.84], [4.673, 17.31, 19.904], [4.723, 20.165, 19.877], [4.72, 23.046, 19.879], [4.678, 25.899, 19.904], [4.758, 28.762, 19.841], [4.669, 31.61, 19.874], [4.156, 13.031, 22.024], [4.156, 15.889, 22.024], [4.156, 18.748, 22.024], [4.156, 21.606, 22.024], [4.156, 24.464, 22.024], [4.156, 27.323, 22.024], [4.156, 30.181, 22.024], [6.556, 14.46, 22.024], [6.556, 17.318, 22.024], [6.556, 20.177, 22.024], [6.556, 23.035, 22.024], [6.556, 25.894, 22.024], [6.556, 28.752, 22.024], [6.556, 31.61, 22.024], [6.045, 13.031, 24.24], [6.045, 15.889, 24.24], [6.045, 18.748, 24.24], [6.045, 21.606, 24.24], [6.045, 24.464, 24.24], [6.045, 27.323, 24.24], [6.045, 30.181, 24.24], [3.644, 14.46, 24.24], [3.644, 17.318, 24.24], [3.644, 20.177, 24.24], [3.644, 23.035, 24.24], [3.644, 25.894, 24.24], [3.644, 28.752, 24.24], [3.644, 31.61, 24.24]]}, "run_times": ["search of a film's placings with PET-MAD (152 atoms): 122 s on 16 vCPUs (AMD EPYC).", "r²SCAN+rVV10 relaxation of a slab, 5 runs (56 to 152 atoms): 88 to 1,059 s each on 16 vCPUs (AMD EPYC).", "r²SCAN+rVV10 levels of a slab (152 atoms): 168 s on 16 vCPUs (AMD EPYC)."]}